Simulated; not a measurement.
{"formula": "Co2B", "space_group": "I4/mcm", "property": "dilute substitutional solute", "of": {"solute": "Ni"}, "method": {"name": "r²SCAN supercell, relaxed in a fixed cell and corrected for its strain", "program": "dft", "known_error": "In pure non-magnetic metals, plain r²SCAN missed 22 measured heats of solution by 0.13 eV on average and up to 0.5, 32 changes of volume by 0.6 Å³ and up to 3.8, with transition metals' the worst, and 18 bindings with a vacancy by 0.07 eV and up to 0.2, and all three heats at saturation were 0.3 to 0.7 eV too high; no compound was checked; no magnet was checked in this functional."}, "notes": ["Those differ slightly, which adds to the error of any difference between the runs, and can by itself fail a check.", "One atom of Ni took the place of one of Co or B in a ferromagnetic supercell of 96 atoms that repeats every 9.8 Å, and the atoms were relaxed in the fixed cell. Each of two unlike sites was calculated.", "No site between the atoms was calculated. Each relaxation kept its starting symmetry, so a lower form with less would have been missed. Zero-point motion and the entropy of vibrations are left out.", "The remaining notes are on the crystal's structure and ground state.", "r²SCAN puts the magnetic metals Cr, Fe and Co too low in energy beside many of their compounds, so one that has been made can seem unstable, most of all where that element is among its competing phases.", "r²SCAN can give a metal moments that are too large, or that the real one lacks, and can choose the wrong order."], "structure": {"cell": {"a": 4.92, "c": 4.26}, "sites": [["Co", "8h", 0.1689, 0.6689, 0], ["B", "4a", 0, 0, 0.25]], "relaxed_in": "r²SCAN", "starting_structure": "a measured one from the Crystallography Open Database"}, "values": {"replaces": "Co", "heat_of_solution_from_its_element_eV": 0.03, "chemical_potential_of_the_replaced_atom_for_that_heat_from_its_element_eV": 0.0, "heat_of_solution_at_saturation_eV": 0.18, "change_of_volume_Å3_per_solute_atom": 0.0, "solute_moment_μB": 0.4}, "ground_state": {"method": "r²SCAN", "program": "dft", "energy_above_hull_meV_per_atom": 9, "magnetic_order": "ferromagnetic"}, "notes_on_the_results": {"notes": ["Its heat of solution on Co is 0.03 eV, counted from ferromagnetic fcc Ni (space group Fm-3m). That is for the growth of the host that favours the solute most, with a chemical potential, counted from the element at 0 K, of 0.00 eV for Co, in equilibrium with solid CoB from the Materials Project. It would be 1.86 eV on B, in the growth that favours each. At saturation the heat on Co is 0.18 eV, with chemical potentials, counted from the elements at 0 K, of −0.15 eV for Ni and 0.00 eV for Co, in equilibrium with solid Ni₂B from the Materials Project. The higher that is, the less dissolves.", "Relaxing moves the nearest atoms: 4 B by 0.01 Å inwards on average; 3 Co by 0.01 Å outwards on average. By the cell's stress and the host's bulk modulus, each atom of Ni would hardly change the crystal's volume, by 0.0 Å³. The Ni has a moment of 0.36 μB, along the host's. It changes the crystal's net moment by −1.10 μB."]}, "run_times": {"this_property": ["Choice of a supercell: 2 s on 16 vCPUs (Intel Xeon).", "r²SCAN single point, 6 runs (spin-polarised): from 36 s (6 atoms, 3,200 k-points) to 7.9 min (96 atoms, 200 k-points) on 16 vCPUs (AMD EPYC), summing to 13 min.", "r²SCAN single point (96 atoms, 200 k-points, spin-polarised): 7.6 min on 32 vCPUs (AMD EPYC).", "r²SCAN relaxation in a fixed cell, 4 runs (96 atoms, 16 k-points, spin-polarised): from 1.7 min (4 steps) to 3.4 min (7 steps) on 16 vCPUs (AMD EPYC), summing to 9.4 min.", "r²SCAN single point, 2 runs (96 atoms, 16 k-points, spin-polarised): 6.5 to 7.2 min each on 16 vCPUs.", "Together these used 14 vCPU-hours.", "Its runs, timed or not, include those on the perfect crystal, but not any shared ones behind its elements' energies and its competing phases."]}}